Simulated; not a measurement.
{"formula": "BaGeO3", "space_group": "C2/c", "property": "spin–orbit splittings at the band edges", "method": {"name": "r²SCAN with spin–orbit coupling", "program": "dft", "known_error": "In our tests on 11 semiconductors with no atom heavier than tellurium, r²SCAN's split-off energies were typically 5% under the measured ones (in Carrier and Wei, arXiv:cond-mat/0403409), while its gaps are usually too narrow, and its spin splittings have had only one test against measurement (Sakano et al., arXiv:1205.3005)."}, "notes": ["The bands, and so the gap, were made self-consistent with spin–orbit coupling, with no atom moved.", "The crystal has an inversion, which with time reversal keeps every level twofold, so no band's spins are split.", "Coordinates of k are in the reciprocal axes of the conventional cell.", "The remaining notes are on the crystal's structure and ground state.", "The gap in r²SCAN is typically 20 to 30% too narrow, by our tests."], "caution": "The crystal's structure or ground state is in some doubt; see the notes after the results.", "structure": {"cell": {"a": 11.072, "b": 11.688, "c": 5.11, "beta": 90.92}, "sites": [["Ba", "4e", 0, 0.1099, 0.25], ["Ba", "4e", 0, 0.6773, 0.25], ["Ge", "8f", 0.225, 0.4117, 0.2769], ["O", "8f", 0.1202, 0.1026, 0.7391], ["O", "8f", 0.1303, 0.2986, 0.2168], ["O", "8f", 0.1791, 0.4629, 0.5938]], "relaxed_in": "r²SCAN", "starting_structure": "a guess, made by putting other elements into another crystal's structure, and relaxing or resizing it with learned potentials"}, "values": {"r²SCAN_gap_without_the_coupling_eV": 4.07, "r²SCAN_gap_with_the_coupling_eV": 4.08, "valence_top_at": "zone-boundary point k = (0, 1, 0)", "conduction_bottom_at": "Γ", "valence_spin_splitting_meV": 0, "valence_spin_splitting_coefficient_α_eV_Å": 0, "conduction_spin_splitting_meV": 0, "conduction_spin_splitting_coefficient_α_eV_Å": 0}, "ground_state": {"method": "r²SCAN", "program": "dft", "energy_above_hull_meV_per_atom": 63, "magnetic_order": "none"}, "notes_on_the_results": {"notes": ["Without the coupling, neither edge is a threefold level that lies clear of the other bands, so no split-off energy is given.", "The remaining notes are on the crystal's structure and ground state.", "The crystal lies 63 meV per atom above another structure of this formula, one from OQMD in space group C2/c too but with its atoms arranged differently.", "Another structure of this formula, one from the Materials Project in space group P2_12_12_1, lies 48 meV per atom below the crystal."]}, "run_times": {"this_property": ["r²SCAN+SOC single point with band energies (20 atoms, 24 k-points, with a search for the band edges over many further k-points): 19 s on 16 vCPUs (AMD EPYC)."]}}